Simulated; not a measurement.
{"formula": "YPt2CuSi2", "space_group": "P-3m1", "property": "electric field gradients and quadrupole couplings", "method": {"name": "r²SCAN", "program": "dft", "known_error": "These runs use's own PAW data, which differ from the ground state's."}, "notes": ["The gradients are for atoms at rest. Vzz is the tensor's principal value of largest size. A coupling is the size of eQVzz/h, for the isotope's tabulated quadrupole moment Q (Stone, IAEA, INDC(NDS)-0833, 2021).", "Spin–orbit coupling is left out, which can move the gradients at and beside Pt. In our tests it moved some heavy elements' by next to nothing, and Bi's in Bi₂Se₃ by over half.", "We haven't compared a gradient at Pt with measurement, so the known error doesn't cover it."], "caution": "Some of these results are doubtful; see the notes after them.", "values": {"sites": {"Y": {"Vzz_1e21_V_per_m2": -1.99, "asymmetry": 0.0}, "Pt": {"Vzz_1e21_V_per_m2": 11.7, "asymmetry": 0.0, "Vzz_axis": "along c (towards a neighbouring Si)"}, "Cu": {"Vzz_1e21_V_per_m2": 1.92, "asymmetry": 0.0, "isotope": "63Cu", "quadrupole_coupling_size_MHz": 10.2, "highest_NQR_line_MHz": 5.11}, "Si": {"Vzz_1e21_V_per_m2": 3.02, "asymmetry": 0.0}}}, "structure": {"cell": {"a": 4.152, "c": 6.656}, "sites": [["Y", "1a", 0, 0, 0], ["Pt", "2d", "1/3", "2/3", 0.3041], ["Cu", "1b", 0, 0, 0.5], ["Si", "2d", "1/3", "2/3", 0.6931]], "relaxed_in": "r²SCAN", "starting_structure": "a calculated one from the Alexandria database"}, "ground_state": {"method": "r²SCAN", "program": "dft", "energy_above_hull_meV_per_atom": 81, "magnetic_order": "none"}, "notes_on_the_results": {"notes": ["By Löwdin's projections in the DFT code, Pt's d orbitals hold 9.00 electrons, and dxy + dx²−y² − (dxz + dyz)/2 − dz² is −0.06, with z along the axis of Vzz. These counts move charge from anions to cations, so they compare only between sites with like neighbours, and to about 0.03 electron. A positive imbalance makes Vzz more positive, but uneven p orbitals, which aren't counted, often outweigh it.", "The gradient at Pt is what is left of large parts that cancel.", "At Y, Cu and Si, a coarser mesh of k-points may change the gradient by up to a quarter, or by 0.04 × 10²¹ V/m² where it is small."]}, "run_times": {"this_property": ["r²SCAN single point with electric field gradients (6 atoms, 5,200 k-points): 61 s on 4 vCPUs (Intel Xeon).", "r²SCAN single point with electric field gradients on a coarser k-mesh as a check (6 atoms, 2,250 k-points): 15 s on 4 vCPUs (Intel Xeon).", "r²SCAN single point (6 atoms, 1,125 k-points): 23 s on 4 vCPUs (Intel Xeon).", "Together these used 6.6 vCPU-minutes."]}}